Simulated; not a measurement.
{"formula": "Er2Ni12P7", "space_group": "P-6", "property": "orbital make-up of the electronic states", "method": {"name": "r²SCAN, with Löwdin's projections of the states", "program": "our DFT code", "known_error": "In our tests on 61 crystals, our DFT code and VASP agreed within 0.05 eV on a centre and 1 point on a share nine times in ten, but another choice of orbitals often changes a share by 10 to 60% of itself, and typically moves a centre by 0.1 eV, or by 0.3 for an early metal's d and 0.7 for a metal's p."}, "notes": ["Our DFT code projects the states on free atoms' orbitals, made orthogonal by Löwdin's method, and our own script averages over energy, so counts and shares are approximate.", "A shell's centre is the mean energy of the middle 80% of its filled states, over all its element's atoms, and its marks are the means around their 10% and 90% points. Its count includes its share of the bonds, so a formally empty shell has one too.", "Energies are from the Fermi level, and states are counted down to −12 eV, or −17 for Er 5d and P 3p. A shell may have gaps between its marks, so its centre is a mean and needn't be a level. Weight in a distant band can pull a mark far out, and the centre too.", "Densities of states are of both spins, and are converged to about 5%, except beside narrow peaks and in dips. Those at the Fermi level are averaged over about 0.1 eV, so beside a steep edge they take in its tail.", "The rest of the states lies in shells that aren't named, such as most elements' outer s, or in no orbital, as between the atoms. Most metals' empty p shells aren't projected on, so their neighbours' counts and shares take in part of that weight.", "The d shell of Er is wide enough to take in part of the neighbours' states, so its weight in the filled states and at the Fermi level can be too high.", "The remaining notes are on the crystal's structure and ground state.", "Er is calculated as trivalent, with its 4f electrons held in the core, so their moment and levels are left out. Its PAW file is pslibrary's, regenerated with an added f projector that was set by agreement with VASP."], "structure": {"cell": {"a": 8.958, "c": 3.65}, "sites": [["Er", "1a", 0, 0, 0], ["Er", "1d", "1/3", "2/3", 0.5], ["Ni", "3j", 0.1005, 0.3952, 0], ["Ni", "3j", 0.3921, 0.2109, 0], ["Ni", "3k", 0.0481, 0.7649, 0.5], ["Ni", "3k", 0.5455, 0.1186, 0.5], ["P", "1e", "2/3", "1/3", 0], ["P", "3j", 0.0748, 0.6289, 0], ["P", "3k", 0.2616, 0.0388, 0.5]], "relaxed_in": "r²SCAN", "starting_structure": "a calculated one from the Materials Project"}, "values": {"filled_shells": {"Er 5d": {"electrons_per_atom": 2.5, "centre_eV": null, "lower_mark_eV": null, "upper_mark_eV": -0.5}, "Ni 3d": {"electrons_per_atom": 8.8, "centre_eV": -2.5, "lower_mark_eV": -4.7, "upper_mark_eV": -0.9}, "P 3p": {"electrons_per_atom": 3.8, "centre_eV": -5.45, "lower_mark_eV": -7.5, "upper_mark_eV": -2.0}}, "states_at_the_fermi_level_per_eV_per_atom": 0.47, "mean_states_per_eV_per_atom_in_ranges_from_the_fermi_level": {"−1.5 to 0 eV": 0.75, "−0.3 to 0 eV": 0.68, "0 to 0.3 eV": 0.36, "0 to 1.5 eV": 0.4}, "shares_at_the_fermi_level_percent": {"Ni 3d": 66, "P 3p": 20, "Er 5d": 8, "the rest": 6}, "states_at_the_fermi_level_per_eV_per_atom_of_its_element": {"Er 5d": 0.39, "Ni 3d": 0.55, "P 3p": 0.28}}, "ground_state": {"method": "r²SCAN", "program": "our DFT code", "energy_above_hull_meV_per_atom": 0, "magnetic_order_without_4f_moments": "none"}, "notes_on_the_results": {"notes": ["Part of Er 5d lies far down, among the s bands, which pull its lower mark down to −10.5 eV, and can pull its centre too, which comes out at −3.79 eV, so neither is given as a value.", "Within 1.5 eV of the Fermi level the density of states, per eV and atom and averaged over about 0.1 eV, is highest (1.31) at −0.90 eV. It stays above half of that from −1.28 to −0.68 eV. Within 1.5 eV of the Fermi level it is lowest (0.34) at +0.65 eV."]}, "run_times": {"this_property": ["Our DFT code, r²SCAN single point with density of states (21 atoms, 250 k-points, 1,458-point k-mesh for the density of states): 1.8 min on 16 vCPUs (AMD EPYC)."]}}